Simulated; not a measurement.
{"subject": "Diffusion of one Sn adatom at an A step (with a square microfacet) of Pd(111)", "series": ["Adatoms at an A step (with a square microfacet) of Pd(111), in which the adatom changes", "Sn adatoms at an A step (with a square microfacet) of metals' close-packed faces, in which the substrate's metal changes"], "substrate": "The cell has Pd₈₀ and one adatom, in 10.96 × 11.30 Å at 90°, and is 24.4 Å high. It was cut from the fcc crystal (a = 3.875 Å in PBEsol), with close-packed rows along x, and its lowest 40 atoms are held. The slab is the vicinal (3 2 2) face, whose straight steps have no kinks and lie only four or five rows apart. The clean slab was relaxed in each semilocal method, also from one random shake, which found nothing lower by over 0.02 eV. No other reconstruction was tried, whatever the real face does.", "method": {"PBEsol": "Plane-wave PAW in the DFT code, with a cutoff of 420 eV (the middle of a smooth one), 3 × 3 k-points centred on Γ, Gaussian smearing of 0.15 eV extrapolated to zero, and a dipole correction. Sites and saddles were run without spin, unless a test of each found a lower magnetic state. Each site and saddle is converged to 0.03 eV/Å on DFT's own forces, and each saddle's DFT curvature along its path is negative or nearly zero, unless a doubt says otherwise. Forces had an SCF tolerance of 1e-6 eV an atom, which is looser than the default. Each energy had the default, and the program's search for lower electronic states. In a magnetic slab that search keeps the order of the slab's moments.", "r²SCAN+rVV10": "Converged in the same way at its own lattice constant (+0.4%), with a cutoff of 450 eV. Its points began at PBEsol's, and it had no search of its own for other sites or paths.", "RPBE": "Converged in the same way at its own lattice constant (+2.7%), with a cutoff of 420 eV. Its points began at PBEsol's, and it had no search of its own for other sites or paths.", "search": "The learned potential PET-MAD-S v1.6.0 and then PET-OMAD-S v1.0.0, corrected to this case's 34 PBEsol points, proposed the structures. From 19 unlike places it found 8 sites and traced 5 paths between sites, and 5 exchanges with one surface atom, of which DFT followed the lowest if it came within about 0.6 eV of the hops. Every energy here is DFT's, but which sites a saddle joins, and the stability of each point in other directions, rest on that corrected potential.", "left_out": "The energies have no zero-point or thermal part, and no spin–orbit coupling. The cell is neutral, and the surface has no defects but those named."}, "known_errors": ["Against 5 measured barriers along steps, r²SCAN+rVV10's median error is 35% (0.27 eV), and against 10 measured Ehrlich–Schwoebel barriers it is 0.15 eV (120% of their mean size), with 0.68 eV the worst. PBEsol's are 39% and 136%, and RPBE's 30% and 98%. Always guessing the median measured value would err by 18% and 0.05 eV (44%), so both miss our marks. It was noticed afterwards that one measured descent probably counts from a trap at the step's brink. Counted so, r²SCAN+rVV10's median error falls to 0.10 eV (85%), which still misses. Real steps have kinks, at which descent can be easier. On flat faces, mostly of metals, r²SCAN+rVV10's barriers have a median error of 26% against 87 measurements, which misses our mark of 20%.", "Against 26 measured adsorption energies of metal atoms, nearly all on metals, r²SCAN+rVV10's median error is 26% (0.53 eV; always guessing the measured median gives 15%), and it binds too strongly in 21. That misses our mark of 10%.", "A harder search from other starts, begun on another potential, was made for 7 random cases of this sort (1 slower one had not ended, and may do worse). It changed none of 27 barriers by over 0.03 eV, and 1 more had a value in only one of the searches. Rearranged structures are only met by chance, and it met one over 0.1 eV below the usual search's lowest in none of those cases.", "In 4 random cases at steps, one more layer with a finer k-mesh and more vacuum changed barriers by a mean of 0.02 eV (4% of their mean size) and at most 0.05 eV, and adsorption energies by a mean of 0.01 eV (1% or less of their mean size) and at most 0.01 eV. It changed one case's Ehrlich–Schwoebel barriers by more, from +0.09 to -0.06 eV by a hop, and from -0.07 to -0.16 by exchange. Wider terraces weren't tried. "], "meanings": "An adsorption energy is from the clean slab and the free atom, and is negative where the atom binds. The terrace's hop runs along the step, between the first and second rows behind the edge's own. A barrier for descending counts from the lowest site at the brink, or from the terrace's if the brink has none. An Ehrlich–Schwoebel barrier is the descent's saddle less that of the terrace's hop. In an exchange the adatom takes the place of an atom of the edge, and pushes it out to the step's foot. Exchange on the terrace and along the foot isn't covered, though on some (100) faces it is the terrace's easier move.", "doubts": ["Some of these results are doubtful; see the notes after them."], "energies_eV": {"barrier for hopping on the terrace": {"PBEsol": 0.121, "r²SCAN+rVV10": 0.122, "RPBE": 0.112}, "barrier for hopping along the step's foot": {"PBEsol": 0.421, "r²SCAN+rVV10": 0.387, "RPBE": 0.359}, "barrier for descending by a hop": {"PBEsol": 0.619, "r²SCAN+rVV10": 0.642, "RPBE": 0.546}, "Ehrlich–Schwoebel barrier, by a hop": {"PBEsol": 0.635, "r²SCAN+rVV10": 0.68, "RPBE": 0.555}, "barrier for descending by exchange": {"PBEsol": 0.311, "r²SCAN+rVV10": 0.27, "RPBE": 0.255}, "Ehrlich–Schwoebel barrier, by exchange": {"PBEsol": 0.327, "r²SCAN+rVV10": 0.307, "RPBE": 0.264}, "energy at the step's foot, from the terrace": {"PBEsol": -0.92, "r²SCAN+rVV10": -0.895, "RPBE": -0.711}, "adsorption energy at the step's foot": {"PBEsol": -6.129, "r²SCAN+rVV10": -5.917, "RPBE": -4.898}}, "agreement_between_methods": ["The barrier for hopping along the step's foot spans 0.062 eV among these 3 methods, or 16% of their mean size.", "The adsorption energy at the step's foot spans 1.231 eV among these 3 methods, or 22% of their mean size.", "Of descent by a hop and descent by exchange, descent by exchange is lower in PBEsol, r²SCAN+rVV10 and RPBE.", "They agree on the sign of each energy that more than one of them gives."], "rates_per_second": {"about": "At 25, 100, 250 and 400 °C, for crossing one copy of that saddle from the site that its barrier counts from, by transition-state theory with no tunnelling or recrossing. Every method takes PBEsol's prefactors, which treat the adatom alone, on a held slab, as a quantum harmonic oscillator. The prefactors haven't been checked against measurements, and an error of 0.1 eV in a barrier changes a rate 49-fold at 25 °C and 5.6-fold at 400 °C.", "hopping on the terrace": {"prefactor": "1.8e12, 1.8e12, 1.8e12, 1.8e12 (from vibrations of 2.3, 2.4 and 4.9 THz at the site, and 3.1 and 4.9 THz across the saddle)", "note": "The barrier is under 3 kT from 250 °C in PBEsol, r²SCAN+rVV10 and RPBE. The motion is then no longer by separate hops, and the rate is only a scale.", "PBEsol": "1.6e10, 4.2e10, 1.2e11, 2.2e11", "r²SCAN+rVV10": "1.6e10, 4.0e10, 1.2e11, 2.2e11", "RPBE": "2.3e10, 5.5e10, 1.5e11, 2.6e11", "fastest_over_slowest": "1.5, 1.4, 1.2, 1.2"}, "hopping along the step's foot": {"prefactor": "2.9e12, 2.8e12, 2.8e12, 2.8e12 (from vibrations of 2.8, 3.6 and 4.1 THz at the site, and 3.2 and 4.5 THz across the saddle)", "PBEsol": "2.2e5, 5.9e6, 2.5e8, 2.0e9", "r²SCAN+rVV10": "8.2e5, 1.7e7, 5.3e8, 3.6e9", "RPBE": "2.4e6, 4.0e7, 9.9e8, 5.8e9", "fastest_over_slowest": "11, 6.9, 4, 2.9"}, "descending by a hop": {"prefactor": "1.6e12, 1.6e12, 1.6e12, 1.6e12 (from vibrations of 2.2, 2.4 and 4.9 THz at the site, and 3.1 and 5.0 THz across the saddle)", "PBEsol": "5.6e1, 7.1e3, 1.8e6, 3.8e7", "r²SCAN+rVV10": "2.3e1, 3.5e3, 1.1e6, 2.5e7", "RPBE": "9.6e2, 6.9e4, 8.9e6, 1.3e8", "fastest_over_slowest": "42, 20, 8.4, 5.2"}, "descending by exchange": {"prefactor": "1.8e12, 1.8e12, 1.8e12, 1.8e12 (assumed to be that for hopping on the terrace, so these rates may be tenfold off or more)", "PBEsol": "9.9e6, 1.1e8, 1.8e9, 8.4e9", "r²SCAN+rVV10": "4.9e7, 4.0e8, 4.5e9, 1.7e10", "RPBE": "8.8e7, 6.4e8, 6.2e9, 2.2e10", "fastest_over_slowest": "8.8, 5.7, 3.5, 2.6"}}, "sites_and_saddles_in_PBEsol": {"terrace site": {"nearest_neighbours_A": "1 Pd at 2.57, 2 Pd at 2.58", "distance_beyond_the_edge's_row_A": -3.08, "height_over_the_edge's_row_A": 2.11, "most_displaced_atom_of_the_slab": "Pd, by 0.08 Å", "adatom's_Bader_charge_e": 0.67, "adatom's_Hirshfeld_moment_muB": 0.0, "change_in_the_work_function_eV": -0.34, "atoms_around_the_adatom_A": "Sn 0.00 0.00 0.00; Pd 0.00 1.19 -2.27; Pd 1.41 -1.19 -1.80; Pd -1.41 -1.19 -1.80; Pd -2.75 1.14 -2.26; Pd 2.75 1.14 -2.26; Pd 0.00 -3.48 -1.45"}, "saddle on the terrace": {"energy_over_the_terrace_site_eV": 0.121, "nearest_neighbours_A": "2 Pd at 2.52, 1 Pd at 2.96, 1 Pd at 3.02", "distance_beyond_the_edge's_row_A": -3.47, "height_over_the_edge's_row_A": 2.1, "most_displaced_atom_of_the_slab": "Pd, by 0.13 Å", "adatom's_Bader_charge_e": 0.66, "adatom's_Hirshfeld_moment_muB": 0.0, "change_in_the_work_function_eV": -0.32, "adatom's_rough_share_of_the_motion_along_the_path": 0.95, "atoms_around_the_adatom_A": "Sn 0.00 0.00 0.00; Pd -0.76 0.83 -2.25; Pd 0.71 -1.64 -1.78; Pd 1.99 0.75 -2.07; Pd -2.04 -1.50 -1.64; Pd 0.65 3.08 -2.63; Pd 3.42 -1.55 -1.74; Pd -0.71 -3.87 -1.36; Pd -3.47 0.77 -2.19"}, "site at the brink": {"energy_over_the_terrace_site_eV": 0.137, "nearest_neighbours_A": "2 Pd at 2.57, 1 Pd at 2.60", "distance_beyond_the_edge's_row_A": -1.51, "height_over_the_edge's_row_A": 2.1, "most_displaced_atom_of_the_slab": "Pd, by 0.06 Å", "adatom's_Bader_charge_e": 0.65, "adatom's_Hirshfeld_moment_muB": 0.0, "change_in_the_work_function_eV": -0.34, "atoms_around_the_adatom_A": "Sn 0.00 0.00 0.00; Pd -1.40 0.41 -2.11; Pd 1.40 0.41 -2.11; Pd 0.00 -1.94 -1.72; Pd 0.00 2.70 -2.56; Pd -2.76 -1.91 -1.73; Pd 2.76 -1.91 -1.73"}, "saddle of the descent by a hop": {"energy_over_the_terrace_site_eV": 0.756, "nearest_neighbours_A": "2 Pd at 2.49", "distance_beyond_the_edge's_row_A": 1.01, "height_over_the_edge's_row_A": 1.83, "most_displaced_atom_of_the_slab": "Pd, by 0.06 Å", "adatom's_Bader_charge_e": 0.65, "adatom's_Hirshfeld_moment_muB": 0.0, "change_in_the_work_function_eV": -0.45, "adatom's_rough_share_of_the_motion_along_the_path": 0.97, "atoms_around_the_adatom_A": "Sn 0.00 0.00 0.00; Pd 1.42 0.61 -1.96; Pd -1.42 0.61 -1.96; Pd 0.00 2.92 -2.34; Pd 1.37 -1.50 -3.64; Pd -1.37 -1.50 -3.64"}, "saddle of the descent by exchange": {"energy_over_the_terrace_site_eV": 0.448, "nearest_neighbours_A": "1 Pd at 2.49, 1 Pd at 2.51, 1 Pd at 2.70, 1 Pd at 2.73", "distance_beyond_the_edge's_row_A": -0.74, "height_over_the_edge's_row_A": 1.52, "most_displaced_atom_of_the_slab": "Pd, by 1.12 Å, with its neighbours 1 Sn at 2.49, 1 Pd at 2.50, 1 Pd at 2.58, 1 Pd at 2.76 Å", "adatom's_Bader_charge_e": 0.65, "adatom's_Hirshfeld_moment_muB": 0.0, "change_in_the_work_function_eV": -0.23, "adatom's_rough_share_of_the_motion_along_the_path": 0.34, "atoms_around_the_adatom_A": "Sn 0.00 0.00 0.00; Pd -0.96 -1.98 -1.17; Pd 1.02 1.41 -1.81; Pd -1.75 1.22 -1.65; Pd 2.21 -0.99 -1.25; Pd -3.35 -1.00 -1.28; Pd 0.90 -0.82 -3.53; Pd -1.78 -0.83 -3.54"}, "site at the step's foot": {"energy_over_the_terrace_site_eV": -0.92, "nearest_neighbours_A": "2 Pd at 2.63, 3 Pd at 2.67", "distance_beyond_the_edge's_row_A": 2.36, "height_over_the_edge's_row_A": 0.01, "most_displaced_atom_of_the_slab": "Pd, by 0.11 Å", "adatom's_Bader_charge_e": 0.69, "adatom's_Hirshfeld_moment_muB": 0.0, "change_in_the_work_function_eV": -0.13, "atoms_around_the_adatom_A": "Sn 0.00 0.00 0.00; Pd -1.43 0.18 -2.20; Pd 1.43 0.18 -2.20; Pd 0.00 -2.11 -1.63; Pd 1.39 2.25 -0.41; Pd -1.39 2.25 -0.41; Pd 0.00 2.52 -2.73; Pd 2.76 -2.14 -1.72; Pd -2.76 -2.14 -1.72"}, "saddle along the step's foot": {"energy_over_the_terrace_site_eV": -0.499, "nearest_neighbours_A": "1 Pd at 2.53, 1 Pd at 2.63, 1 Pd at 2.69, 1 Pd at 2.85", "distance_beyond_the_edge's_row_A": 2.85, "height_over_the_edge's_row_A": -0.03, "most_displaced_atom_of_the_slab": "Pd, by 0.21 Å", "adatom's_Bader_charge_e": 0.68, "adatom's_Hirshfeld_moment_muB": 0.0, "change_in_the_work_function_eV": -0.16, "adatom's_rough_share_of_the_motion_along_the_path": 0.95, "atoms_around_the_adatom_A": "Sn 0.00 0.00 0.00; Pd -0.33 0.72 -2.41; Pd 1.09 -1.65 -1.73; Pd -0.32 2.63 -0.47; Pd -1.66 -1.60 -1.67; Pd 2.44 0.66 -2.17; Pd 2.42 2.73 -0.51; Pd -3.07 0.67 -2.19; Pd -3.06 2.75 -0.52; Pd -0.30 -3.96 -1.34"}}, "clean_surface": {"work_function_eV": {"PBEsol": 5.22, "r²SCAN+rVV10": 5.1, "RPBE": 4.89}, "largest_Hirshfeld_moment_of_an_atom_muB": {"PBEsol": 0.0, "r²SCAN+rVV10": 0.48, "RPBE": 0.37}}, "free_atom": {"moment_muB": {"PBEsol": 2.0, "r²SCAN+rVV10": 2.0, "RPBE": 2.0}, "has_fractional_occupations_in": ["PBEsol"]}, "notes_on_the_results": {"doubts": ["The clean slab is magnetic in r²SCAN+rVV10 (up to 0.48 μB on an atom) and RPBE (up to 0.37 μB on an atom), but not in PBEsol. That magnetism may be an error of the functional, which its values then carry."]}, "run_times": ["r²SCAN+rVV10 relaxation of a bulk metal in the DFT code (1 atoms): 9 s on 8 vCPUs (AMD EPYC).", "r²SCAN+rVV10 relaxation of a clean slab (80 atoms): 2,208 s on 16 vCPUs (AMD EPYC).", "PBEsol relaxation of a bulk metal in the DFT code (1 atoms): 7 s on 8 vCPUs (AMD EPYC).", "PBEsol relaxation of a clean slab, 2 runs (80 atoms): 190 to 697 s each on 16 vCPUs (Intel Xeon).", "search for sites and paths on the learned potential PET-MAD-S v1.6.0 (81 atoms): 302 s on 8 vCPUs (AMD EPYC).", "PBEsol single points that steer the search in the DFT code, 5 runs (81 atoms): 9 to 20 s each on one H100.", "search for sites and paths on the learned potential PET-OMAD-S v1.0.0, corrected to the DFT points so far, 4 runs (81 atoms): 181 to 251 s each on 8 vCPUs (AMD EPYC, Intel Xeon).", "PBEsol points that settle a minimum, and its search for lower states, in the DFT code, 4 runs (81 atoms): 35 to 43 s each on one H100.", "PBEsol points that settle a saddle, and its search for lower states, in the DFT code, 4 runs (81 atoms): 32 to 56 s each on one H100.", "PBEsol single point of a clean slab, with the search for lower states, in the DFT code (80 atoms): 1,566 s on 16 vCPUs (Intel Xeon).", "PBEsol states of a free atom in the DFT code (1 atoms): 70 s on 8 vCPUs (AMD EPYC).", "PBEsol single points for the adatom's vibrations in the DFT code, 6 runs (81 atoms): 19 to 31 s each on one H100.", "r²SCAN+rVV10 single point of a clean slab, with the search for lower states, in the DFT code (80 atoms): 817 s on 16 vCPUs (Intel Xeon 6975P-C).", "r²SCAN+rVV10 states of a free atom in the DFT code (1 atoms): 148 s on 8 vCPUs (AMD EPYC).", "r²SCAN+rVV10 points that settle a minimum, and its search for lower states, in the DFT code, 3 runs (81 atoms): 33 to 47 s each on one H100.", "r²SCAN+rVV10 points that settle a saddle, and its search for lower states, in the DFT code, 4 runs (81 atoms): 45 to 180 s each on one H100.", "RPBE relaxation of a bulk metal in the DFT code (1 atoms): 12 s on 8 vCPUs (AMD EPYC).", "RPBE relaxation of a clean slab, 2 runs (80 atoms): 157 to 721 s each on 16 vCPUs (AMD EPYC 9755).", "RPBE single point of a clean slab, with the search for lower states, in the DFT code (80 atoms): 716 s on 16 vCPUs (AMD EPYC 9755).", "RPBE states of a free atom in the DFT code (1 atoms): 39 s on 8 vCPUs (AMD EPYC).", "RPBE points that settle a minimum, and its search for lower states, in the DFT code, 3 runs (81 atoms): 28 to 62 s each on one H100.", "RPBE points that settle a saddle, and its search for lower states, in the DFT code, 4 runs (81 atoms): 37 to 103 s each on one H100."]}